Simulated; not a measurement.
{"property": "how strain changes a hop's barrier", "host": "bcc W", "formula": "W", "defect": "Zn on a site of W paired with a vacancy of W", "symbol": "Zn_W–v_W", "method": "Plane-wave PAW DFT, in a supercell of 128 sites with 4×4×4 k-points, Methfessel–Paxton smearing of 0.2 eV and the defect's own symmetry, at 0 K and without vibrations, dispersion or spin–orbit coupling. The starts are the lowest form and the highest saddle of the lowest path for long-range travel that a search with elastic bands had found in r²SCAN, without strain and with an older build. That path keeps the vacancy within 4.5 Å of the guest. PBEsol relaxed the atoms to 0.005 eV/Å without strain, and to 0.01 at each strain of the series. The saddle, to twice those forces, came from a minimum-mode search on 2×2×2 k-points that tested its curvature and order once but not its ends, and was mostly followed by relaxations across that mode and our own Newton steps along it. r²SCAN and RPBE each moved the atoms again, without strain. Each method has its own lattice and elastic constants, and its cutoff's middle is 390 eV in PBEsol, 450 eV in r²SCAN and 390 eV in RPBE. Each relaxed cell was searched for lower electronic states of that symmetry. A strained one starts from the unstrained structure and magnetic order, so another form may come lower under strain. Dipoles come from the stress less the perfect supercell's, averaged over the defect's own symmetry.", "known_error": "This kind missed its check against measurements. The main methods missed five measured migration volumes, all small and four of them in metals, by 93% of their mean size on average, and one in its sign. PBEsol came within 15% on average of ten activation volumes of diffusion in Cu, Ag, Au and Al, but those are mostly the vacancy's formation. Five interstitials' anisotropies at rest in bcc metals came within 4% on average, though four were measured only as one range. No compound or saddle's anisotropy was checked. The k-mesh suits the barrier and the migration volume, in which its error mostly cancels, but is coarse for each state's own relaxation volume and dipole. ", "definitions": "Strain and stress are positive in tension. The conventional cell's a lies along x and its b in the plane of x and y, and tensors are listed as xx, yy, zz, yz, xz and xy. The elastic dipole is minus the formation energy's slope in the strain, with the atoms' chemical potentials fixed. The relaxation volume is that energy's slope in the pressure, where 1 Å³ is 6.24 meV/GPa. It's the crystal's change of volume at a fixed number of sites. An atom's listed neighbours are only its nearest, and may leave out bonds that are over about a tenth longer. So these volumes and the series leave out the new site that a vacancy's atom may take elsewhere, which its formation volume and enthalpy would include. The barrier is the saddle's energy over the lowest form's, which needn't lie beside it, and leaves out the defect's formation. The migration dipole is the saddle's less the mean over the lowest form's orientations, and a positive migration volume means that pressure raises the barrier. Under biaxial strain the crystal is a film on the named plane with a free face, and under uniaxial stress a bar along the named direction with free sides, both by linear elasticity. Slopes are for the printed orientation under each equivalent plane or direction. The series takes at each sign the one that lowers the energy most, as if the defect could turn, and does so for the form and the saddle separately, so it gives the easiest copy of this hop, which needn't be enough for long-range travel. The barrier's slopes hold only while a strain splits the lowest form's orientations by less than kT.", "notes": [], "host_crystal": {"space_group": "Im-3m", "a_b_c_Å": {"PBEsol": [3.154, 3.154, 3.154], "r²SCAN": [3.169, 3.169, 3.169], "RPBE": [3.197, 3.197, 3.197]}, "volume_per_atom_Å3": {"PBEsol": 15.69, "r²SCAN": 15.91, "RPBE": 16.34}, "bulk_modulus_GPa": {"PBEsol": 322, "r²SCAN": 319, "RPBE": 293}, "elastic_constants_in_PBEsol_GPa": {"C11": 549, "C12": 209, "C44": 149}}, "lowest_form": {"structure_in_PBEsol": {"point_group_within_0.04_Å": "3m", "in_words": "One Zn has 6 W at 2.69 to 2.81 Å and 4 W at 2.97 to 2.98 Å, and lies 0.26 Å from a site of W, which in the perfect crystal has 8 neighbours at a mean 2.73 Å. A site of W, which in the perfect crystal has 8 neighbours at a mean 2.73 Å, is empty, with 1 Zn at 2.48 Å and 7 W at 2.69 to 2.70 Å from its middle.", "nearest_atoms_Å": ["Zn -0.71 -0.71 0.71", "W 2.25 -0.84 0.84", "W -2.46 0.74 -0.74", "W -0.84 2.25 0.84", "W 0.74 0.74 2.46", "W 0.74 -2.46 -0.74", "W -0.84 -0.84 -2.25", "W 2.27 -0.85 -2.27", "W 2.27 2.27 0.85", "W 2.27 2.27 -2.27", "W -0.85 2.27 -2.27", "W -2.42 -2.42 -0.71", "W 0.71 -2.42 2.42", "W -2.42 0.71 2.42", "W -2.43 -2.43 2.43"]}, "Bader_charges_and_volumes_in_PBEsol": "Zn -0.02 e and 13.3 Å³", "elastic_dipole_eV": {"PBEsol": [-14.3, -14.3, -14.3, 1.1, 1.1, -1.1], "r²SCAN": [-14.2, -14.2, -14.2, 1.2, 1.2, -1.2], "RPBE": [-12.1, -12.1, -12.1, 1.2, 1.2, -1.2]}, "relaxation_volume_Å3": {"PBEsol": -7.1, "r²SCAN": -7.1, "RPBE": -6.6}}, "saddle": {"structure_in_PBEsol": {"point_group_within_0.04_Å": "m", "in_words": "One Zn has 6 W at 2.69 to 2.82 Å and 4 W at 2.97 to 3.00 Å, and lies 0.25 Å from a site of W, which in the perfect crystal has 8 neighbours at a mean 2.73 Å. One W lies between the sites, with 6 W at 2.65 to 2.68 Å. A site of W, which in the perfect crystal has 8 neighbours at a mean 2.73 Å, is empty, with 1 Zn at 2.49 Å and 6 W at 2.66 to 2.78 Å from its middle. A site of W, which in the perfect crystal has 8 neighbours at a mean 2.73 Å, is empty, with 7 W at 2.67 to 2.77 Å from its middle.", "nearest_atoms_Å": ["Zn -1.66 -1.66 0.50", "W 0.55 0.55 -0.17", "W 1.33 -1.85 0.65", "W -1.85 1.33 0.65", "W 1.32 -1.77 -2.48", "W -1.77 1.32 -2.48", "W 2.96 -0.25 -0.97", "W -0.25 2.96 -0.97", "W 1.36 1.36 -2.58", "W -0.23 -0.23 2.27", "W 2.88 2.88 -0.93", "W 2.88 -0.22 2.16", "W -0.22 2.88 2.16", "W -1.80 -1.80 -2.48", "W -3.40 -0.22 -0.96", "W -0.22 -3.40 -0.96", "W 2.91 2.91 2.19", "W -3.40 -0.24 2.21", "W -3.37 -3.37 -0.94", "W -0.24 -3.40 2.21"]}, "Bader_charges_and_volumes_in_PBEsol": "Zn +0.01 e and 12.9 Å³; W +0.09 e and 18.3 Å³", "elastic_dipole_eV": {"PBEsol": [-12.4, -12.4, -12.9, -2.4, -2.4, -3.1], "r²SCAN": [-11.9, -11.9, -12.2, -2.7, -2.7, -3.2], "RPBE": [-10.0, -10.0, -10.5, -2.2, -2.2, -3.0]}, "relaxation_volume_Å3": {"PBEsol": -6.2, "r²SCAN": -6.0, "RPBE": -5.6}}, "hop": {"largest_moves_between_its_ends": "W by (-1.5, -1.5, -1.6) Å", "barrier_eV": {"PBEsol": 1.88, "r²SCAN": 2.07, "RPBE": 1.82}, "migration_dipole_eV": {"PBEsol": [1.9, 1.9, 1.4, -2.4, -2.4, -3.1], "r²SCAN": [2.3, 2.3, 1.9, -2.7, -2.7, -3.2], "RPBE": [2.2, 2.2, 1.7, -2.2, -2.2, -3.0]}, "migration_volume_Å3": {"PBEsol": 0.9, "r²SCAN": 1.1, "RPBE": 1.1}, "slopes_of_the_barrier": {"meV_per_%_of_biaxial_strain": {"(1 1 0)": {"PBEsol": -73, "r²SCAN": -82, "RPBE": -75}, "(1 -1 0)": {"PBEsol": 39, "r²SCAN": 35, "RPBE": 34}, "(1 0 -1), (0 1 -1)": {"PBEsol": 23, "r²SCAN": 21, "RPBE": 15}, "(1 0 1), (0 1 1)": {"PBEsol": -67, "r²SCAN": -75, "RPBE": -66}}, "meV_per_%_of_strain_under_uniaxial_stress": {"[1 0 0], [0 1 0]": {"PBEsol": -10, "r²SCAN": -12, "RPBE": -11}, "[0 0 1]": {"PBEsol": -3, "r²SCAN": -7, "RPBE": -5}}}, "classical_rates_with_an_assumed_prefactor_of_1e13_per_s": {"at_400_°C": {"log10_of_hops_per_s": {"PBEsol": -1.1, "r²SCAN": -2.5, "RPBE": -0.6}, "factor_at_1_GPa_of_pressure": {"PBEsol": 0.91, "r²SCAN": 0.89, "RPBE": 0.89}, "range_of_the_methods_in_decades": 1.9}}}, "agreement_of_the_methods": "Each of the defect's volumes and slopes has 3 methods. Of the 8 that aren't close to zero, they agree on every sign, and their range is a median 13% of the largest size.", "series_in_PBEsol": {"hydrostatic_pressure": {"volume_change_%": [-1.5, 0.0, 1.5], "pressure_GPa": [5.0, 0.0, -4.67], "lowest_form": {"mean_distance_from_Zn_to_its_10_nearest_W_Å": [2.819, 2.837, 2.855], "mean_distance_from_an_empty_site_of_W_to_its_neighbours_Å": [2.647, 2.665, 2.682]}, "saddle": {"mean_distance_from_Zn_to_its_10_nearest_W_Å": [2.833, 2.85, 2.868], "mean_distance_from_an_empty_site_of_W_to_its_neighbours_less_any_that_has_left_its_site_Å": [2.688, 2.704, 2.721]}, "barrier_eV": [1.906, 1.88, 1.854]}, "biaxial_strain_on_(1 1 0)_unless_another_is_named": {"strain_%": [-2.0, -1.0, 0.0, 1.0, 2.0], "stress_GPa": [-12.59, -5.97, 0.0, 5.35, 10.14], "volume_change_per_unit_strain": 1.17, "lowest_form": {"plane": ["(1 -1 0)", "(1 -1 0)", null, "(1 1 0)", "(1 1 0)"], "mean_distance_from_Zn_to_its_10_nearest_W_Å": [2.814, 2.825, 2.837, 2.853, 2.869], "mean_distance_from_an_empty_site_of_W_to_its_neighbours_Å": [2.635, 2.65, 2.665, 2.677, 2.689]}, "saddle": {"plane": ["(1 -1 0)", "(1 -1 0)", null, "(1 1 0)", "(1 1 0)"], "mean_distance_from_Zn_to_its_10_nearest_W_Å": [2.827, 2.838, 2.85, 2.867, 2.883], "mean_distance_from_an_empty_site_of_W_to_its_neighbours_less_any_that_has_left_its_site_Å": [2.681, 2.692, 2.704, 2.72, 2.734]}, "barrier_eV": [1.812, 1.854, 1.88, 1.824, 1.768]}, "uniaxial_stress_along_[1 0 0]_unless_another_is_named": {"strain_%": [-1.0, 0.0, 1.0], "stress_GPa": [-4.45, 0.0, 4.21], "volume_change_per_unit_strain": 0.45, "lowest_form": {"mean_distance_from_Zn_to_its_10_nearest_W_Å": [2.832, 2.837, 2.842], "mean_distance_from_an_empty_site_of_W_to_its_neighbours_Å": [2.659, 2.665, 2.67]}, "saddle": {"direction": ["[0 0 1]", null, "[1 0 0]"], "mean_distance_from_Zn_to_its_10_nearest_W_Å": [2.845, 2.85, 2.855], "mean_distance_from_an_empty_site_of_W_to_its_neighbours_less_any_that_has_left_its_site_Å": [2.699, 2.704, 2.71]}, "barrier_eV": [1.876, 1.88, 1.864]}}, "run_times": ["PBEsol relaxation and search for lower states of the perfect supercell, in the DFT code (128 atoms): 61 s on 32 vCPUs (AMD EPYC).", "PBEsol relaxation and search for lower states, in the DFT code (127 atoms): 748 s on 32 vCPUs (AMD EPYC 9755).", "PBEsol relaxations and searches for lower states under strain of the perfect supercell, in the DFT code, 5 runs (128 atoms): 158 to 628 s each on 32 vCPUs (AMD EPYC).", "PBEsol relaxations and searches for lower states under strain, in the DFT code, 3 runs (127 atoms): 2,000 to 3,944 s each on 32 vCPUs (AMD EPYC 9755, Intel Xeon).", "PBEsol saddle search, in the DFT code (127 atoms): 2,149 s on 32 vCPUs (AMD EPYC).", "PBEsol saddle search and search for lower states, in the DFT code (127 atoms): 1,275 s on 32 vCPUs (Intel Xeon).", "PBEsol saddle searches and searches for lower states under strain, in the DFT code, 3 runs (127 atoms): 1,882 to 4,546 s each on 32 vCPUs (AMD EPYC, Intel Xeon).", "PBEsol saddle searches and searches for lower states under strain, in the DFT code, in which at least one calculation stopped for want of memory (127 atoms): 1,281 s on 32 vCPUs (AMD EPYC).", "r²SCAN relaxation and search for lower states of the perfect supercell, in the DFT code (128 atoms): 78 s on 32 vCPUs (AMD EPYC).", "r²SCAN relaxation and search for lower states, in the DFT code (127 atoms): 921 s on 32 vCPUs (Intel Xeon).", "r²SCAN saddle search and search for lower states, in the DFT code (127 atoms): 6,069 s on 32 vCPUs (AMD EPYC).", "RPBE relaxation and search for lower states of the perfect supercell, in the DFT code (128 atoms): 65 s on 32 vCPUs (AMD EPYC).", "RPBE relaxation and search for lower states, in the DFT code (127 atoms): 852 s on 32 vCPUs (Intel Xeon).", "RPBE saddle search and search for lower states, in the DFT code (127 atoms): 1,296 s on 32 vCPUs (Intel Xeon)."]}